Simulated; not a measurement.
{"formula": "SnS", "space_group": "Pnma", "property": "self-trapping of a carrier as a small polaron", "of": {"carrier": "hole"}, "method": {"name": "r²SCAN+rVV10 supercell at one k-point, searched from several distortions in PBEsol, with the carrier's self-interaction avoided by taking its energy from an orbital of the distorted, neutral cell and its forces from a run with a twentieth of it", "program": "VASP 6.6.1, with our DFT code for the permittivities", "known_error": "In 34 cases in oxides and halides, of which only three were free holes, it agreed with measurement on whether a carrier traps itself."}, "notes": ["A starting distortion around a single atom was calculated for S and Sn.", "The values leave out spin–orbit coupling."], "caution": "The crystal's structure or ground state is in some doubt; see the notes after the results.", "values": {"trapping_energy_eV": 0.0}, "structure": {"cell": {"a": 11.176, "b": 3.956, "c": 4.444}, "sites": [["Sn", "4c", 0.1186, 0.25, 0.1289], ["S", "4c", 0.3501, 0.25, 0.0154]], "relaxed_in": "r²SCAN+rVV10", "starting_structure": "a measured one from the Crystallography Open Database"}, "ground_state": {"method": "r²SCAN+rVV10", "program": "our DFT code", "energy_above_hull_meV_per_atom": 0, "magnetic_order": "none"}, "notes_on_the_results": {"notes": ["The supercell has 48 atoms, and its images lie 9.7 Å apart. In that cell, at one mean-value k-point, away from Γ, VASP relaxed four starting distortions with PBEsol, in which none bound the hole, and then the likeliest of them with r²SCAN+rVV10. In r²SCAN+rVV10, at that k-point, the undistorted cell's highest filled orbital is 52% on S and 48% on Sn, counting only what lies within spheres about the atoms.", "No self-trapped hole was found. From the likeliest starting structure it spread too far to count as localised in both functionals, even when the forces that it exerts on the atoms were artificially increased. So the trapping energy is given as 0. A large polaron, wider than the cell, isn't ruled out.", "The remaining notes are on the crystal's structure and ground state.", "At its size, the gap in r²SCAN+rVV10 is typically 20 to 40% too narrow, by our tests, and can be under half the real one."]}, "run_times": {"this_property": ["Our DFT code, r²SCAN single point, 2 runs (8 atoms): 4 s (50 k-points) and 9 s (210 k-points) on 4 vCPUs (Intel Xeon 6975P-C).", "Our DFT code, r²SCAN single point with band energies, 4 runs (8 atoms, 50 k-points): from 5 s (bands at 6 k-points) to 11 s (bands at 35 k-points) on 4 vCPUs, summing to 32 s.", "Our DFT code, r²SCAN DFPT Γ-point phonons, permittivity and Born charges with their ground state (8 atoms, 120 k-points, 360-point k-mesh for the density and further k-points of its own for the field's response): 6.5 min on 4 vCPUs (Intel Xeon Platinum 8488C)."]}}